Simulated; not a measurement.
{"material": "amorphous Ge₃₀Si₃₀Se₄₀", "nominal_atomic_percent": {"Ge": 30.0, "Se": 40.0, "Si": 30.0}, "how_its_cells_were_made": "A learned potential (a NEP) cooled 6 melts of about 100 atoms (starting temperature 1200 K) at 0.7 K/ps, under 0.3 GPa, and another, PET-MAD, annealed them. VASP, in r²SCAN+rVV10 without spin, then relaxed each glass's atoms and volume at 0 K. The melts were cooled under a load, which was chosen to bring six trial glasses near their measured densities. So fast a quench leaves more disorder than a real glass has, and the composition may really crystallise or unmix.", "cell": "Number 4 of 6. One cell's values scatter about the glass's.", "atoms_in_the_cell": {"Ge": 30, "Se": 40, "Si": 30}, "structure": {"method": "A learned potential's quench, last relaxed in r²SCAN+rVV10 by our DFT code.", "cubic_cell_side_angstrom": 13.683, "positions_angstrom": {"Ge": [[6.3, 11.75, 13.27], [12.02, 1.43, 13.55], [1.41, 0.66, 11.95], [2.3, 5.16, 2.63], [6.13, 3.65, 2.55], [12.73, 2.59, 9.86], [1.48, 7.56, 8.74], [3.26, 11.73, 3.5], [0.59, 1.93, 3.77], [11.59, 7.88, 5.06], [6.65, 1.15, 2.33], [8.11, 11.68, 9.69], [8.31, 12.59, 12.07], [8.81, 1.21, 6.56], [9.4, 6.38, 13.22], [1.35, 12.88, 0.14], [6.1, 6.86, 0.67], [0.5, 2.82, 6.13], [1.5, 2.91, 12.77], [0.11, 3.95, 2.4], [1.47, 6.29, 4.65], [4.91, 1.68, 12.55], [4.06, 0.05, 4.7], [3.32, 9.31, 9.63], [5.64, 9.62, 8.53], [6.92, 2.97, 12.02], [3.23, 13.22, 1.54], [7.05, 4.5, 0.37], [12.08, 12.16, 10.7], [3.5, 0.97, 10.67]], "Se": [[5.81, 12.19, 8.57], [6.89, 10.43, 1.53], [6.41, 13.61, 4.43], [2.13, 11.51, 9.04], [7.4, 7.4, 5.8], [11.03, 4.13, 10.64], [8.19, 5.51, 9.04], [4.03, 3.85, 5.6], [8.98, 0.46, 2.02], [0.11, 7.94, 3.45], [3.29, 9.66, 13.22], [11.98, 4.84, 3.73], [5.73, 6.15, 2.96], [6.55, 2.25, 8.01], [12.39, 6.43, 7.03], [3.82, 9.42, 3.24], [10.49, 10.72, 2.43], [7.71, 3.54, 4.59], [2.44, 7.99, 6.13], [11.77, 6.87, 13.29], [1.08, 11.39, 4.46], [6.54, 9.34, 10.76], [0.58, 5.86, 10.95], [8.8, 1.42, 11.98], [3.24, 0.32, 6.92], [12.64, 0.2, 3.47], [12.76, 13.39, 7.24], [9.5, 9.57, 12.53], [9.13, 7.43, 1.82], [4.21, 6.41, 11.31], [8.48, 10.89, 6.05], [9.42, 0.23, 8.9], [2.2, 6.56, 0.71], [10.56, 2.91, 6.64], [9.46, 4.06, 1.01], [4.63, 6.4, 8.09], [13.3, 9.0, 9.53], [9.66, 8.69, 8.55], [13.33, 9.7, 0.38], [12.22, 10.09, 6.05]], "Si": [[4.06, 12.36, 10.15], [12.97, 13.42, 1.25], [8.97, 9.55, 1.1], [10.52, 11.65, 12.49], [11.83, 11.45, 0.76], [10.41, 10.48, 7.3], [6.71, 5.86, 7.32], [12.41, 1.96, 7.54], [4.74, 10.57, 11.61], [4.59, 4.79, 9.75], [1.12, 3.69, 10.54], [3.02, 3.04, 9.35], [0.43, 10.8, 10.63], [6.26, 3.82, 6.28], [3.77, 3.29, 2.31], [2.74, 2.55, 7.03], [1.28, 10.73, 12.85], [13.17, 3.5, 0.12], [6.76, 3.87, 9.76], [2.81, 1.32, 3.09], [5.35, 0.03, 0.56], [11.1, 12.41, 8.52], [7.76, 9.1, 7.29], [4.15, 5.64, 13.49], [9.73, 1.84, 0.4], [12.76, 0.7, 11.34], [12.45, 5.08, 12.19], [13.34, 5.01, 5.58], [3.63, 3.38, 13.65], [1.81, 9.28, 4.32]]}}, "density": {"method": "The volume that VASP's r²SCAN+rVV10 gave after the learned potential's quench.", "known_error": "It was about 4% under the measured density in 32 chalcogenide glasses and films.", "g_per_cm3": 4.01}, "thermal_conductivity": {"method": "Calculated by the harmonic theory of Allen and Feldman, in r²SCAN+rVV10 without spin, by our plane-wave PAW DFT code. That relaxed the cell's atoms again at its volume, to 0.003 eV/Å, and found its force constants by perturbation theory, at 300 eV and Γ. They were interpolated to 4×4×4 wavevectors, with the long-ranged forces of the Born charges. A mode's diffusivity sums its couplings to the others by the heat flux, and we gave that sum's delta function a Gaussian's standard deviation of 0.54 meV, which is four spacings of the lower half of the modes. The modes have Bose–Einstein statistics, and the structure is frozen at every temperature. Anharmonicity, the long free paths of sound waves, any electrons' heat and a film's interfaces are left out.", "known_error": "It usually reads low, and it failed its check on changes. For about 35 chalcogenide glasses and films at room temperature, it gave a median of about 0.75 of the measured value, and 0.6 to 1.15 for eight in ten. Most bulk selenides read about 0.7, as did Ge₂Sb₂Te₅, the best-measured film, while one laboratory's films and two Te-rich glasses mostly read high. It followed the changes among bulk Ge–Ga–Se glasses, but among like tellurides it did worse than assuming none. Other temperatures are unchecked, and many such glasses soften or crystallise below 600 K.", "at_300_k_w_per_m_k": 0.211, "along_x_y_and_z_at_300_k_w_per_m_k": [0.229, 0.216, 0.189], "by_temperature_w_per_m_k": {"100 K": 0.177, "150 K": 0.195, "200 K": 0.204, "250 K": 0.208, "300 K": 0.211, "400 K": 0.214, "500 K": 0.216, "600 K": 0.216}}, "dielectric_response": {"method": "Perturbation theory in r²SCAN+rVV10 by our DFT code, on one shifted k-point, with the ions' part from the harmonic modes at Γ. One soft mode can dominate that part in a cell.", "known_error": "These weren't checked against measurements, and defect levels in a quenched cell's gap can inflate them. In 99 chalcogenide cells the electronic constant was a median 6% above that of a method in VASP, and the static one 9%. In this cell, the program warned that the k-points may be too few for this response.", "electronic_dielectric_constant": 9.66, "static_dielectric_constant": 15.4, "mean_born_charges_e": {"Ge": 0.96, "Se": -1.69, "Si": 1.29}}, "run_times": ["r²SCAN+rVV10 relaxation, perturbation theory with a field and Allen–Feldman sums in our DFT code (100 atoms): 758 s on 16 vCPUs (AMD EPYC)."]}